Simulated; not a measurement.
{"formula": "C15H12F3N3", "space_group": "P-1", "property": "spin–orbit splittings at the band edges", "method": {"name": "r²SCAN with spin–orbit coupling", "program": "dft", "known_error": "In our tests on 11 semiconductors with no atom heavier than tellurium, r²SCAN's split-off energies were typically 5% under the measured ones (in Carrier and Wei, arXiv:cond-mat/0403409), while its gaps are usually too narrow, and its spin splittings have had only one test against measurement (Sakano et al., arXiv:1205.3005)."}, "notes": ["The bands, and so the gap, were made self-consistent with spin–orbit coupling, with no atom moved.", "The crystal has an inversion, which with time reversal keeps every level twofold, so no band's spins are split.", "Coordinates of k are in the reciprocal axes of the conventional cell.", "The remaining notes are on the crystal's structure and ground state.", "In a crystal of molecules, the gap in r²SCAN+rVV10 was typically 35 to 45% narrower than by G₀W₀ in our tests."], "values": {"r²SCAN_gap_without_the_coupling_eV": 2.5, "r²SCAN_gap_with_the_coupling_eV": 2.5, "valence_top_at": "near k = (0.5, −0.08, 0)", "conduction_bottom_at": "near k = (−0.49, 0.14, 0.65)", "valence_spin_splitting_meV": 0, "valence_spin_splitting_coefficient_α_eV_Å": 0, "conduction_spin_splitting_meV": 0, "conduction_spin_splitting_coefficient_α_eV_Å": 0}, "structure": {"cell": {"a": 4.668, "b": 10.914, "c": 13.532, "alpha": 111.98, "beta": 95.39, "gamma": 101.11}, "sites": [["C", "2i", 0.02, 0.0544, 0.3722], ["C", "2i", 0.0312, 0.0931, 0.7018], ["C", "2i", 0.0546, 0.6823, 0.2455], ["C", "2i", 0.1165, 0.8214, 0.3199], ["C", "2i", 0.2167, 0.8732, 0.0156], ["C", "2i", 0.2234, 0.4664, 0.186], ["C", "2i", 0.2219, 0.5914, 0.2674], ["C", "2i", 0.2652, 0.6686, 0.6676], ["C", "2i", 0.2939, 0.2818, 0.8644], ["C", "2i", 0.3857, 0.3827, 0.2077], ["C", "2i", 0.389, 0.6289, 0.3703], ["C", "2i", 0.4303, 0.8307, 0.077], ["C", "2i", 0.4453, 0.4542, 0.6092], ["C", "2i", 0.4446, 0.5795, 0.6901], ["C", "2i", 0.4851, 0.7014, 0.052], ["H", "2i", -0.0102, 0.8153, 1.0058], ["H", "2i", 0.0308, 0.6305, 0.6676], ["H", "2i", 0.1002, 0.4371, 0.1053], ["H", "2i", 0.2283, 0.9813, 0.0589], ["H", "2i", 0.2821, 0.862, 0.3926], ["H", "2i", 0.2623, 0.8561, 0.9343], ["H", "2i", 0.337, 0.7734, 0.7278], ["H", "2i", 0.3165, 0.4223, 0.5288], ["H", "2i", 0.2795, 0.6694, 0.5877], ["H", "2i", 0.3837, 0.2858, 0.1438], ["H", "2i", 0.3806, 0.6071, 0.9833], ["H", "2i", 0.3872, 0.7228, 0.4362], ["N", "2i", 0.1474, 0.3663, 0.8443], ["N", "2i", 0.2349, 0.1431, 0.7941], ["N", "2i", 0.3996, 0.0744, 0.8294], ["F", "2i", 0.1312, 0.138, 0.3264], ["F", "2i", 0.2127, 0.0843, 0.4632], ["F", "2i", 0.2326, 0.9156, 0.5969]], "relaxed_in": "r²SCAN+rVV10", "starting_structure": "a measured one from the Crystallography Open Database"}, "ground_state": {"method": "r²SCAN+rVV10", "program": "dft", "energy_above_hull_meV_per_atom": 312, "magnetic_order": "none"}, "notes_on_the_results": {"notes": ["Without the coupling, neither edge is a threefold level that lies clear of the other bands, so no split-off energy is given.", "The remaining notes are on the crystal's structure and ground state.", "Its volume ends 9% smaller than in the measured structure from which it began. The calculation leaves out thermal and zero-point expansion."]}, "run_times": {"this_property": ["r²SCAN single point, 2 runs (66 atoms): 6 s (16 k-points) and 21 s (90 k-points) on 16 vCPUs (AMD EPYC).", "r²SCAN single point with band energies, 3 runs (66 atoms, 16 k-points): from 22 s (bands at 15 k-points) to 63 s (bands at 75 k-points) on 16 vCPUs (Intel Xeon), summing to 2.1 min.", "r²SCAN+SOC single point with band energies (66 atoms, 16 k-points, with a search for the band edges over many further k-points): 24 s on 16 vCPUs (AMD EPYC).", "Together these used 48 vCPU-minutes."]}}